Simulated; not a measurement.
{"formula": "BaCrPuN4", "space_group": "P-1", "property": "magnetic ground state among collinear orders", "method": {"name": "r²SCAN", "program": "dft", "known_error": "On compounds of Ce, Yb and the actinides in our tests, it told rightly whether a magnet has a net moment or is an antiferromagnet in 29 of 41, and gave moments to 30 of 43 that have no magnetic order."}, "notes": ["The moments are spins alone, and a site's is that within a sphere whose radius is about 0.4 of its atom's shortest bond.", "A label such as N2 counts that element's sites, in the structure's order.", "The values with spin–orbit coupling rest on a further run, with no atom moved and the spins started along c. All the others leave it out. A small change in an actinide's spin doesn't show that the coupling matters little.", "A partly filled 5f shell has several states in r²SCAN, and a calculation can end in one that is up to 0.1 eV per atom above the lowest, with another gap and another ranking of the magnetic orders. An order of the 5f electrons can distort a crystal far more here than it really does: in our tests it strained a cubic one by 3.5%.", "The moments on plutonium are the spins alone, without the orbital moment, which opposes the spin and is usually as large or larger. The real moments on plutonium, and their order, may be quite different, or they may vanish.", "r²SCAN puts the filled 5f levels of plutonium too high and the empty ones too low, so the real gap may be much wider than r²SCAN's."], "caution": "Some of these results are doubtful; see the notes after them.", "values": {"magnetic_order": "ferromagnetic", "kind_of_order_is_decided_in_this_method": false, "net_moment_μB_per_formula_unit": 4.0, "magnetisation_T": 0.41, "site_moments_μB": {"Cr": 0.12, "Pu": 3.64, "N2": -0.05, "N3": -0.07, "N1": -0.08, "N4": -0.05}, "with_spin_orbit": {"sizes_of_spin_moments_μB": {"Pu": 3.45}, "net_spin_moment_μB_per_formula_unit": 3.85}, "without_it_on_the_same_k_points": {"sizes_of_spin_moments_μB": {"Pu": 3.64}, "net_spin_moment_μB_per_formula_unit": 4.0}, "list_of_orders_from_another_structure_or_filling": [{"order": "spins opposed in half of the Pu–Pu pairs at 3.76 Å, all at 5.55 Å, half at 7.01 Å and none at 7.42 Å", "energy_meV_per_magnetic_atom": -21}, {"order": "spins opposed in half of the Pu–Pu pairs at 3.76 Å, all at 5.55 Å, half at 7.01 Å and all at 7.42 Å", "energy_meV_per_magnetic_atom": -21}, {"order": "parallel spins", "energy_meV_per_magnetic_atom": 0}, {"order": "spins opposed in none of the Pu–Pu pairs at 3.76 Å, none at 5.55 Å and all at 7.01 Å", "energy_meV_per_magnetic_atom": 0.2}, {"order": "spins opposed in all of the Pu–Pu pairs at 3.76 Å, none at 5.55 Å and all at 7.01 Å", "energy_meV_per_magnetic_atom": 22}]}, "structure": {"cell": {"a": 5.616, "b": 5.739, "c": 7.416, "alpha": 72.39, "beta": 89.1, "gamma": 85.44}, "sites": [["Ba", "2i", 0.2493, 0.2111, 0.0749], ["Cr", "2i", 0.2562, 0.7302, 0.6713], ["Pu", "2i", 0.269, 0.2724, 0.5505], ["N", "2i", 0.0181, 0.5503, 0.6869], ["N", "2i", 0.24, 0.9275, 0.8102], ["N", "2i", 0.2887, 0.922, 0.4505], ["N", "2i", 0.4975, 0.4766, 0.2903]], "relaxed_in": "r²SCAN", "starting_structure": "a calculated one from the Alexandria database"}, "ground_state": {"method": "r²SCAN", "program": "dft", "energy_above_hull_meV_per_atom": 37}, "notes_on_the_results": {"notes": ["By their coarse meshes of k-points, the list's energies can be several meV off.", "The crystal's relaxation began in space group P2_1/m with 14 atoms in the primitive cell, and didn't keep that symmetry.", "The magnetic order is undecided, since an order that lay near or below parallel spins in rougher runs has no final run on this structure. The values are for the lowest that has one.", "This is the lowest state found from 12 collinear starts. The list's distances and energies, per Pu, are from rougher runs with fewer k-points, on the structure to which parallel spins first relaxed. With the two compared states relaxed and with the full k-points, the best other state lies 9.2 meV per Pu higher. The list leaves out further states, from −10.9 up.", "Parallel spins gain 60 meV per Pu by a distortion that changes the crystal's symmetry, to which an opposed order led. Much of that gain may come from another filling of the f orbitals, and not from the atoms' moves.", "Another order, which lay 21 meV per Pu below parallel spins in the rougher runs, has no final run on this state's structure. So their lead may be smaller.", "The list is from before parallel spins gained 60 meV per Pu, so its differences hold much of that gain, and aren't couplings of the spins."]}}